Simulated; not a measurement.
{"formula": "GaTeI", "space_group": "P2_1/c", "property": "Bader charges", "method": {"name": "r²SCAN+rVV10, with Bader's analysis of the density", "program": "our DFT code", "known_error": "In our tests on over 100 crystals, our DFT code's and VASP's mean charges of an element differed by 0.01 e in the median, and by about 0.3 e at most, in perchlorates, where our DFT code's match a calculation with all the electrons."}, "notes": ["A Bader charge is not an oxidation state: in a salt it's usually smaller, and in an alloy it also counts how the atoms share the space.", "Our own script averages the atoms' charges, and gives any maximum of the density on a bond between two like atoms of a non-metal or metalloid to those atoms.", "The values leave out spin–orbit coupling.", "The remaining notes are on the crystal's structure and ground state.", "The gap in r²SCAN+rVV10 is typically 20 to 30% too narrow, by our tests.", "With spin–orbit coupling a gap in r²SCAN+rVV10 is usually too narrow, so it needn't be nearer the real one than the gap without."], "values": {"mean_charges_e": {"Ga": 0.78, "Te": -0.36, "I": -0.42}, "mean_basin_volumes_Å3": {"Ga": 17.1, "Te": 39.8, "I": 48.3}}, "structure": {"cell": {"a": 8.126, "b": 7.304, "c": 7.956, "beta": 117.01}, "sites": [["Ga", "4e", 0.0437, 0.1967, 0.4042], ["Te", "4e", 0.1656, 0.6442, 0.921], ["I", "4e", 0.3385, 0.1247, 0.1026]], "relaxed_in": "r²SCAN+rVV10", "starting_structure": "a calculated one, made by putting other elements into a structure from the Materials Project or the Crystallography Open Database and relaxing it with the learned potential PET-OMat"}, "ground_state": {"method": "r²SCAN+rVV10", "program": "our DFT code", "energy_above_hull_meV_per_atom": 0, "magnetic_order": "none"}, "run_times": {"this_property": ["Our DFT code, r²SCAN+rVV10 single point with Bader charges (12 atoms, 90 k-points): 32 s on 16 vCPUs (Intel Xeon)."]}}